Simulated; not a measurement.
{"formula": "FrTaB2O6", "space_group": "Pmn2_1", "property": "band gap under pressure", "method": {"name": "r²SCAN, from cells of slightly less and more volume with the shape and atoms relaxed, at 0 K", "program": "dft", "known_error": "In our tests of r²SCAN on nine mostly stiff crystals without moments, the gap's dE/d ln V was on average 1.0 eV from the measured one and its dE/dP 7 meV per GPa, though a soft crystal's error per GPa can be many times that."}, "notes": ["The slopes leave out spin–orbit coupling, which can change them.", "The remaining notes are on the crystal's structure and ground state.", "Nearly all the compounds of Fr from which the hull is built are copies of like elements' compounds, so a missing competing phase is likelier than usual.", "In a wide-gap oxide of Ti, V, Nb, Ta, Mo or W, the gap in r²SCAN is typically 0 to 15% below the measured edge of absorption, by our tests."], "caution": "Some of these results are doubtful; see the notes after them.", "values": {"gap_slope_with_pressure_meV_per_GPa": null, "gap_slope_with_log_volume_eV": null, "least_direct_gap_slope_with_log_volume_eV": null, "hydrostatic_bulk_modulus_GPa": 99.7}, "structure": {"cell": {"a": 7.639, "b": 3.927, "c": 9.856}, "sites": [["Fr", "2a", 0, 0.0078, 0], ["Ta", "2a", 0, 0.4591, 0.3842], ["B", "4b", 0.162, 0.5028, 0.6736], ["O", "2a", 0, 0.5103, 0.7395], ["O", "2a", 0, 0.9822, 0.3807], ["O", "4b", 0.1737, 0.484, 0.5368], ["O", "4b", 0.1922, 0.4841, 0.2515]], "relaxed_in": "r²SCAN", "starting_structure": "a guess, made by putting other elements into another crystal's structure, with its cell estimated from like compounds, by learned potentials and a fit to DFT's volumes"}, "ground_state": {"method": "r²SCAN", "program": "dft", "energy_above_hull_meV_per_atom": 0, "band_gap_eV": 3.95, "band_gap_with_spin_orbit_eV": 3.9, "magnetic_order": "none"}, "notes_on_the_results": {"notes": ["With 2% less and more volume (steps of 0.02 in ln V), and the shape and atoms relaxed, the pressure changes by +2.28 and −1.71 GPa, which is a bulk modulus of 99.7 GPa. Each 1% of volume changes a by 0.15%, b by 0.68% and c by 0.17%.", "The r²SCAN gap changes by −67 meV when squeezed and by +121 meV when stretched. Those make no single slope. The squeezed side alone gives a dE/d ln V of 3.33 eV and the stretched side 6.03, and neither counts as a result.", "The least direct gap changes by −104 meV when squeezed and by +142 meV when stretched. Those make no single slope. The squeezed side alone gives a dE/d ln V of 5.18 eV and the stretched side 7.12, and neither counts as a result."]}, "run_times": {"this_property": ["r²SCAN relaxation in a fixed cell, 8 runs (20 atoms, 120 k-points): from 41 s (6 steps) to 3.5 min (16 steps) on 16 vCPUs, summing to 16 min.", "r²SCAN single point with band energies, 3 runs (20 atoms, 36 k-points): from 9 s (bands at 39 k-points) to 29 s (bands at 37 k-points) on 16 vCPUs, summing to 61 s.", "Together these used 4.5 vCPU-hours."]}}